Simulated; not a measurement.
{"formula": "Si2(CN2)N2", "space_group": "Aea2", "property": "surface energy and band edges", "of": {"face": "(1 1 1)", "terminations": ["N, with Si at 0.52 Å and N at 0.72 Å beneath it as cut", "SiN, with N at 0.46 Å beneath it as cut"]}, "method": {"name": "r²SCAN on a slab", "program": "dft"}, "notes": ["The cut breaks 5.7 Si–N (1.72 to 1.73 Å) bonds per nm², for the two new faces together.", "The slab's two sides differ, so its energy and stress are their means, and any pair of numbers is in the order of the terminations.", "The slab is bare and stoichiometric. A learned potential (PET-OMat) chose its cut.", "The remaining notes are on the crystal's structure and ground state.", "The gap in r²SCAN is typically 20 to 30% too narrow, by our tests."], "caution": "Some of these results are doubtful; see the notes after them.", "values": {"mean_surface_energy_J_per_m2": null, "ionisation_energy_eV": null, "electron_affinity_eV": null}, "structure": {"cell": {"a": 5.469, "b": 13.925, "c": 4.85}, "sites": [["Si", "8b", 0.0971, 0.2023, 0], ["C", "4a", 0, 0, 0.0488], ["N", "8b", 0.0289, 0.0856, 0.0552], ["N", "8b", 0.1257, 0.2281, 0.6544]], "relaxed_in": "r²SCAN", "starting_structure": "a calculated one from the Materials Project", "slab": {"atoms": 70, "thickness_A": 17.6, "surface_cell": {"a": 7.31, "b": 7.37, "gamma": 77.4}}}, "ground_state": {"method": "r²SCAN", "program": "dft", "energy_above_hull_meV_per_atom": 85, "magnetic_order": "none"}, "notes_on_the_results": {"notes": ["As cut, the slab has an electric field inside, from a polar cut or from charge that passes between its sides, and it wasn't relaxed. Another termination of this face needn't have one. Such a field tilts a slab's levels, and makes its energy depend on its thickness. So its figures are unreliable, and none is given as a value."], "on_the_method": {"known_error": "None applies, since it gives no value."}}, "run_times": {"this_property": ["The learned potential PET-OMat, first guess at the structure, which DFT may not use (14 atoms): 17 s on 4 vCPUs (AMD EPYC).", "The learned potential PET-OMat, screening and relaxations of candidate slabs, 4 runs (at most 128 atoms): from 2.5 min (1 face) to 9.6 min (13 faces) on 16 vCPUs, summing to 19 min.", "r²SCAN relaxation in a fixed cell, 7 runs (cell with vacuum): from 31 s (28 atoms, 12 k-points, 6 steps) to 21 min (70 atoms, 35 k-points, 15 steps) on 16 vCPUs, summing to 44 min.", "r²SCAN single point, 6 runs: from 7 s (14 atoms, 63 k-points) to 20 s (28 atoms, 6 k-points, cell with vacuum) on 4 vCPUs, summing to 76 s.", "r²SCAN single point, 12 runs: from 16 s (42 atoms, 12 k-points, cell with vacuum) to 5.4 min (70 atoms, 64 k-points, cell with vacuum) on 16 vCPUs, summing to 19 min.", "r²SCAN single point with band energies, 2 runs (cell with vacuum): 57 s (42 atoms, 15 k-points, bands at 29 k-points) and 5.6 min (98 atoms, 10 k-points, bands at 18 k-points) on 16 vCPUs (AMD EPYC).", "r²SCAN single point with band energies (14 atoms, 36 k-points, bands at 1 k-point): 3 s on 4 vCPUs (AMD EPYC).", "HSE06 single point with band energies (14 atoms, 36 k-points, bands at 2 k-points): 41 s on 16 vCPUs (Intel Xeon).", "HSE06 single point, 2 runs (cell with vacuum): 90 s (28 atoms, 6 k-points) and 11 min (42 atoms, 12 k-points) on 16 vCPUs (AMD EPYC).", "Together these used 27 vCPU-hours.", "These runs were for 4 cuts of its faces together."]}}